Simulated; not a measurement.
{"step": "CHCC* → CCC* + H*", "face": "Mo₅Si₃(110)", "about": "Part of a network of reactions for the thermal atomic layer deposition of Mo5Si3 on itself. The slab was cut from the crystal at rev-vdW-DF2's lattice (a = 9.661, c = 4.905 Å), and is 6.8 Å thick, with its lowest 39% of atoms held and Si outermost. In rev-vdW-DF2 it had the lowest surface energy of 18 endings of 3 low-index faces that aren't polar, each in its smallest cell, at chemical potentials midway between those of the film's equilibria with its two neighbouring solids. In rev-vdW-DF2's tests of this slab with Cl, CO and an adatom, a finer k-mesh than the energies' moved an energy of adsorption by up to 0.01 eV (0.7%), a wider cell (where the site was the same) by 0.010 eV (0.5%), and more held layers by 0.11 eV (5.8%), where the percentages are of those energies' mean size.", "method": "Plane-wave PAW DFT in our DFT code. rev-vdW-DF2 made the structures and vibrations, from starts that learned potentials proposed, and r²SCAN+rVV10, optB88-vdW and RPBE are single points on those structures. optB88-vdW is close kin to rev-vdW-DF2, so their agreement shows little, and RPBE has no dispersion, so it binds large fragments too weakly. A star marks what is adsorbed. Each fragment is alone in its cell on a clean face, where a film that grows is crowded and rough. Energies are electronic, with no zero-point energy unless they say so. The slab is Mo30Si24, with its lowest 21 atoms held, in a cell of 1.01 nm² by 22.5 Å, with a dipole correction. Its k-mesh is 2×2 shifted for structures and 3×3 for energies, which are extrapolated from a Gaussian smearing of 0.2 eV. Each energy had a search for lower electronic states. rev-vdW-DF2's also tested for a magnet, and the other methods have spin only where it found one. Wavenumbers are with the slab held still, so by the reduced mass the stretch of a bond to one of its atoms is too low, by up to about half where that atom is much the lighter. Reactants and products are each at their lowest found, and apart, from runs that aren't among those timed here. Atoms count as bonded within 1.22 times the sum of their covalent radii plus 0.1 Å, and hollows of different stacking aren't told apart.", "search": "The learned potential PET-MAD began 18 scans and 40 guesses with the bonds half made, and refined the lowest, which it also tried at 24 other places. Another learned potential climbed from 32 copies of the lowest tops. DFT tried 1 of the lowest paths, and a lower one may exist. Moves between sites and conformers are taken to be faster than the step. One calculator jumped between all these structures, which is the likely cause of any warning on its trajectory's energy.", "known_errors": ["Against 15 barriers of small molecules on Ru, Rh, Ir and NiAl, derived from measurements (three are those of functionals that match molecular beams, one of them RPBE), the mean absolute error was 0.41 eV (46% of the mean size) in rev-vdW-DF2, 0.50 (55%) in r²SCAN+rVV10, 0.35 (39%) in optB88-vdW and 0.16 (18%) in RPBE. On average rev-vdW-DF2 put the 7 from the gas 0.56 eV (77%) too low, the 5 splittings on the surface 0.29 eV (31%) too low and the 3 recombinations 0.28 eV (22%) too high. In rev-vdW-DF2, 29 differences between them of over 0.2 eV (0.87 on average) were 58% off, and 86% had the right sign. So rev-vdW-DF2 missed our pass mark (0.2 eV and 25%, with differences under 50% off and 85% right in sign). RPBE met it. Trends between faces are barely tested. No measured case had a halogen, a precursor or a large ligand, or was on Mo or a silicide.", "A random 162 steps were searched again on PET-MAD alone, about three times as hard and from another seed. In rev-vdW-DF2 its top was over 0.1 eV lower (about 14% of a typical barrier) in 24, and that much higher in 11. Only 10 of the lower ones were converged saddles that lead to the products, and those were at most 0.5 eV lower.", "As a test of the program alone, VASP made r²SCAN+rVV10 single points on the same structures for 1099 steps of smaller fragments without spin. Its barriers differed from our DFT code's by a mean 0.004 eV (0.6% of their mean size), and by at most 0.03."], "outcome": "The top is a saddle that was converged on DFT's forces, with a negative curvature along its mode. DFT relaxations from its two sides gave the structures before and after it. Those could stop at 0.05 eV/Å, so either may be a shelf and no true minimum.", "top_above_the_reactants_eV": {"rev-vdW-DF2": 1.06, "r²SCAN+rVV10": 1.05, "optB88-vdW": 1.12, "RPBE": 1.1, "range": "0.07 eV, 6% of their mean size (0.07 eV without RPBE)"}, "reaction_energy_eV": {"rev-vdW-DF2": -0.1, "r²SCAN+rVV10": -0.18, "optB88-vdW": -0.09, "RPBE": -0.06, "range": "0.12 eV, 112% of their mean size (0.09 eV without RPBE)", "signs": "agree"}, "rates": {"about": "By transition-state theory, at kT/h over the highest in free energy of the top and the two sides, with no tunnelling, diffusion or count of equivalent paths. Where two fragments meet, a constant is per site, and is to be multiplied by both coverages. The adsorbate's atoms vibrate harmonically on a rigid slab, with imaginary modes and those under 50 cm⁻¹ raised to that, which understates the entropy of what is loosely bound.", "°C": [200, 300, 400], "forward": {"rev-vdW-DF2_zero_point_change_to_the_top_eV": -0.13, "rev-vdW-DF2_prefactor_over_the_top_at_300_°C_per_s": "6.7e+12", "log10_rate_constant_per_s": {"rev-vdW-DF2": [2.9, 4.7, 6.0], "r²SCAN+rVV10": [3.0, 4.8, 6.0], "optB88-vdW": [2.3, 4.2, 5.5], "RPBE": [2.5, 4.3, 5.6], "range": [0.7, 0.6, 0.5], "range_without_RPBE": [0.7, 0.6, 0.5]}}, "backward": {"rev-vdW-DF2_zero_point_change_to_the_top_eV": -0.05, "rev-vdW-DF2_prefactor_over_the_top_at_300_°C_per_s": "1.1e+13", "log10_rate_constant_per_s": {"rev-vdW-DF2": [1.3, 3.4, 4.9], "r²SCAN+rVV10": [0.4, 2.7, 4.3], "optB88-vdW": [0.6, 2.9, 4.4], "RPBE": [1.1, 3.3, 4.8], "range": [0.9, 0.7, 0.6], "range_without_RPBE": [0.9, 0.7, 0.6]}}}, "in_rev-vdW-DF2": {"apart": {"CHCC*": "C to 2 Mo and 1 Si; C to 1 Mo; C to 1 Si", "CCC*": "C to 1 Mo and 2 Si; C to 1 Mo; C to 2 Mo", "H*": "H to 2 Mo"}, "along_the_path": {"before": {"eV_against_the_top_on_the_structures_mesh": -0.68, "parting_C3–H4_Å": 1.09, "bonded": "C to 1 Mo and 2 Si; C to 1 Mo; C to 2 Mo"}, "top": {"eV_against_the_top_on_the_structures_mesh": 0.0, "parting_C3–H4_Å": 1.58, "bonded": "C to 1 Mo and 2 Si; C to 1 Mo; C to 2 Mo; H to 1 Mo"}, "after": {"eV_against_the_top_on_the_structures_mesh": -0.4, "parting_C3–H4_Å": 2.38, "bonded": "C to 1 Mo and 2 Si; C to 1 Mo; C to 2 Mo; H to 1 Mo and 1 Si"}}, "at_the_top": {"bonds_to_the_slab_Å": {"C1–Si(s)": [1.89, 1.89], "C1–Mo(s)": [2.32], "C2–Mo(s)": [2.22], "C3–Mo(s)": [2.08, 2.18], "H4–Mo(s)": [1.78]}, "own_bonds_Å": {"C1–C2": 1.38, "C2–C3": 1.29}, "bader_charge_e": -2.11, "bader_charges_e": {"C1": -1.35, "C2": -0.28, "C3": -0.43, "H4": -0.05}, "work_function_eV": {"clean": 4.92, "with_it": 4.82}, "d_band_centre_of_the_bonded_atoms_when_clean_eV": -0.32, "largest_move_of_a_slab_atom_Å": 0.22, "wavenumbers_cm-1": "969i 192 342 351 459 480 523 561 577 1147 1641 1721", "structure_Å": "C1 0.00 0.00 1.03; C2 -0.93 -1.00 1.26; C3 -1.80 -1.81 0.75; H4 -2.06 -3.37 0.82; Mo(s) -0.81 -0.88 -0.96; Si(s) -0.30 1.59 0.05; Si(s) 1.60 -0.19 0.05; Mo(s) -2.65 -2.91 -0.80"}}, "run_times": ["a search for a fragment's poses with the learned potential PET-MAD (58 atoms): 601 s on 16 vCPUs (Intel Xeon).", "a search for a step's saddles with the learned potential PET-MAD (58 atoms): 346 s on 16 vCPUs (AMD EPYC).", "rev-vdW-DF2 search for a saddle and its ends in our DFT code, with the learned potential PET-MAD choosing the steps (58 atoms): 644 s on 16 vCPUs (Intel Xeon).", "rev-vdW-DF2 relaxation of a slab in our DFT code (54 atoms): 20 s on 16 vCPUs (AMD EPYC).", "rev-vdW-DF2 single point on a slab in our DFT code, with a search for lower electronic states, 3 runs (54 to 58 atoms): 14 to 179 s each on 16 vCPUs (AMD EPYC, Intel Xeon).", "r²SCAN+rVV10 single point on a slab in our DFT code, with a search for lower electronic states, 2 runs (54 to 58 atoms): 90 to 105 s each on 16 vCPUs (AMD EPYC, Intel Xeon).", "optB88-vdW single point on a slab in our DFT code, with a search for lower electronic states, 2 runs (54 to 58 atoms): 19 to 34 s each on 16 vCPUs (AMD EPYC).", "RPBE single point on a slab in our DFT code, with a search for lower electronic states, 2 runs (54 to 58 atoms): 16 to 26 s each on 16 vCPUs (AMD EPYC, Intel Xeon).", "searches for saddles and their ends with a learned potential, and not DFT (58 atoms): 17 s on one shared H100.", "rev-vdW-DF2 force constants of an adsorbate by finite differences in our DFT code (58 atoms): 290 s on 16 vCPUs (AMD EPYC)."]}